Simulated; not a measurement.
{"formula": "La3Co", "space_group": "Cmcm", "property": "orbital make-up of the electronic states", "method": {"name": "r²SCAN, with Löwdin's projections of the states", "program": "our DFT code", "known_error": "In our tests on 61 crystals, our DFT code and VASP agreed within 0.05 eV on a centre and 1 point on a share nine times in ten, but another choice of orbitals often changes a share by 10 to 60% of itself, and typically moves a centre by 0.1 eV, or by 0.3 for an early metal's d and 0.7 for a metal's p."}, "notes": ["Our DFT code projects the states on free atoms' orbitals, made orthogonal by Löwdin's method, and our own script averages over energy, so counts and shares are approximate.", "A shell's centre is the mean energy of the middle 80% of its filled states, over all its element's atoms, and its marks are the means around their 10% and 90% points. Its count includes its share of the bonds, so a formally empty shell has one too.", "Energies are from the Fermi level, and states are counted down to −12 eV, or −17 for La 5d. A shell may have gaps between its marks, so its centre is a mean and needn't be a level. Weight in a distant band can pull a mark far out, and the centre too.", "Densities of states are of both spins, and are converged to about 5%, except beside narrow peaks and in dips. Those at the Fermi level are averaged over about 0.1 eV, so beside a steep edge they take in its tail.", "The rest of the states lies in shells that aren't named, such as most elements' outer s, or in no orbital, as between the atoms. Most metals' empty p shells aren't projected on, so their neighbours' counts and shares take in part of that weight.", "The d shell of La is wide enough to take in part of the neighbours' states, so its weight in the filled states and at the Fermi level can be too high.", "The f shell of La is empty in the free atom, so its count is mixed in from other states, and its weight in the filled states and at the Fermi level depends much on the projection.", "The remaining notes are on the crystal's structure and ground state.", "r²SCAN puts the magnetic metals Cr, Fe and Co too low in energy beside many of their compounds, so one that has been made can seem unstable, most of all where that element is among its competing phases."], "caution": "The crystal's structure or ground state is in some doubt; see the notes after the results.", "structure": {"cell": {"a": 3.777, "b": 12.679, "c": 10.232}, "sites": [["La", "4c", 0, 0.1024, 0.25], ["La", "8f", 0, 0.3538, 0.0765], ["Co", "4c", 0, 0.7522, 0.25]], "relaxed_in": "r²SCAN", "starting_structure": "a calculated one from the Alexandria database"}, "values": {"filled_shells": {"La 5d": {"electrons_per_atom": 2.3, "centre_eV": -1.36, "lower_mark_eV": -2.5, "upper_mark_eV": -0.2}, "La 4f": {"electrons_per_atom": 0.2, "centre_eV": -1.13, "lower_mark_eV": -2.2, "upper_mark_eV": -0.2}, "Co 3d": {"electrons_per_atom": 7.9, "centre_eV": -1.54, "lower_mark_eV": -2.1, "upper_mark_eV": -0.8}}, "states_at_the_fermi_level_per_eV_per_atom": 1.22, "mean_states_per_eV_per_atom_in_ranges_from_the_fermi_level": {"−1.5 to 0 eV": 1.36, "−0.3 to 0 eV": 1.15, "0 to 0.3 eV": 1.28, "0 to 1.5 eV": 1.39}, "shares_at_the_fermi_level_percent": {"La 5d": 66, "Co 3d": 14, "La 4f": 7, "the rest": 13}, "states_at_the_fermi_level_per_eV_per_atom_of_its_element": {"La 5d": 1.08, "La 4f": 0.12, "Co 3d": 0.68}}, "ground_state": {"method": "r²SCAN", "program": "our DFT code", "energy_above_hull_meV_per_atom": 78, "magnetic_order": "ferromagnetic", "kind_of_order_is_decided_in_this_method": false}, "notes_on_the_results": {"notes": ["Within 1.5 eV of the Fermi level the density of states, per eV and atom and averaged over about 0.1 eV, is highest (3.41) at the lower end of that range. Within 1.5 eV of the Fermi level it is lowest (1.07) at −0.35 eV.", "The remaining notes are on the crystal's structure and ground state.", "Another structure of this formula, one from the Materials Project in space group Pnma, lies 49 meV per atom below the crystal.", "The magnetic order is undecided, since the lowest states are too close to rank with confidence. DFT often gives a metal weak moments that the real one lacks, so this one's may not be real."]}, "run_times": {"this_property": ["Our DFT code, r²SCAN single point with density of states, 2 runs (8 atoms, 400 k-points, 2,268-point k-mesh for the density of states, spin-polarised): 2.1 to 2.6 min each on 16 vCPUs (AMD EPYC)."]}}